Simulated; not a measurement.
{"formula": "Rh3PdSi2", "space_group": "Pmc2_1", "property": "optical response and colour of a metal", "method": {"name": "r²SCAN", "program": "dft", "known_error": "In our tests on 21 metals, its reflectance near 633 nm missed the measured one by 4 percentage points in the median, but by 19 to 28 in copper, TiN and AuAl₂, and in an earlier test by 38 in VN."}, "notes": ["The spectrum is that of independent particles, without local fields or spin–orbit coupling. The free electrons' damping isn't calculated, but taken as 0.1 eV. The transitions between bands are smeared by 0.1 eV, and their lifetimes, which would smooth peaks and dips, are left out.", "A reflectance is a flat surface's at normal incidence, and the colour is that of its mirror reflection in daylight. They and ε are means over polarisations. The film is free-standing and has that mean ε, and the sunlight is AM1.5G. The sphere is far smaller than the wavelength, and a value for a range is a mean over photon energy.", "The lowest plasmon is taken as the first energy at which ε₁ rises through zero with an ε₂ under 2, or under 5 if that zero is sharp. The strongest peak of energy loss can lie far higher. Over 8 eV ε₁ often grazes zero, so the plasmon can be many eV wide, and another zero could have counted. Its energy hasn't been tested against measurement."], "structure": {"cell": {"a": 3.891, "b": 7.192, "c": 5.785}, "sites": [["Rh", "2a", 0, 0.0682, 0], ["Rh", "2a", 0, 0.3215, 0.3766], ["Rh", "2b", 0.5, 0.1841, 0.6804], ["Pd", "2b", 0.5, 0.4276, 0.0612], ["Si", "2a", 0, 0.3584, 0.7856], ["Si", "2b", 0.5, 0.1301, 0.2781]], "relaxed_in": "r²SCAN", "starting_structure": "a calculated one from the Alexandria database"}, "values": {"unscreened_plasma_energy_of_free_electrons_eV": 3.21, "least_unscreened_plasma_energy_over_polarisations_eV": 2.56, "polarisation_of_plasmon_and_onset": "along b", "lowest_plasmon_eV": 19.42, "interband_onset_eV": null, "reflectance_percent": {"450 nm": 48, "550 nm": 54, "633 nm": 53, "650 nm": 53}, "permittivity_at_633_nm": {"ε1": 0.67, "ε2": 19}, "interband_ε2": {"0.5 eV": 68, "0.75 eV": 59, "1 eV": 51, "1.25 eV": 32, "1.5 eV": 24, "2 eV": 19, "3 eV": 12, "5 eV": 7.6}, "colour_CIELAB": {"L*": 78, "a*": -2, "b*": 5, "C*": 6}, "sunlight_absorbed_by_an_opaque_piece_percent": 42, "daylight_through_a_10_nm_film_percent": 24, "width_of_hyperbolic_range_eV": 0.0, "absorption_of_a_small_sphere_in_water_um2_per_um3": {"400 to 700 nm": 17, "700 to 1350 nm": 5.1}, "mean_interband_ε2_from_800_to_2500_nm": 46}, "ground_state": {"method": "r²SCAN", "program": "dft", "energy_above_hull_meV_per_atom": 10, "magnetic_order": "none"}, "notes_on_the_results": {"notes": ["The free electrons' plasma energy is 3.21 eV (2.6 along a, 4.2 along b and 2.6 along c). The plasmon is given for light polarised along b, where the crystal conducts best. That polarisation's ε₁ first rises through zero at 4.44 eV, but with an ε₂ of 8.1 that is too damped to count as a plasmon. The lowest zero that is sharp, or has little loss, is the plasmon at 19.42 eV.", "For light polarised along b, the ε₂ of the transitions between bands is already over 1 at 0.3 eV, the lowest energy that is looked at, so no onset is given. A clear window, in which it stays under 1 just above the plasmon, is looked for only where the plasmon lies under 5 eV.", "At 633 nm, by axis, ε is 6.3 + 19i along a, −2.5 + 18i along b and −1.7 + 19i along c. Depending on the polarisation, it reflects 48% along a, 55% along b and 55% along c, a contrast of 7 points.", "The absorption of a small sphere of it in water has no strong, clear peak between 0.5 and 5 eV, but rises to 51 μm² per μm³ by 5 eV. The sphere's plasmon needs ε₁ near −3.5 and a small ε₂.", "From 2.69 eV to 4.43 eV, ε₁ is negative for one polarisation and positive for another, and that is the widest of several such stretches. But to count as hyperbolic it has to be larger in size than ε₂ in both, and no such range is 0.05 eV wide. Within that stretch it comes nearest at 3.07 eV, where ε is 1.3 + 12i along a, −1.4 + 12i along b and −0.08 + 10i along c."]}, "run_times": {"this_property": ["r²SCAN single point with independent-particle optics (12 atoms, 400 k-points, 200-point k-mesh for the optics, 171 bands, k·p interpolation between the k-points): 2.6 min on 4 vCPUs (AMD EPYC)."]}}